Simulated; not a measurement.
{"formula": "TiCo4Pt", "space_group": "F-43m", "property": "relaxed structure and formation energy", "method": {"name": "r²SCAN", "program": "dft", "known_error": "On magnetic metals in our tests, it missed measured formation enthalpies by 0.08 eV per atom and volumes by 2% on average. Its competing phases and elements may have used any of our builds. Put on one zero, their energies agreed within 0.13 meV per atom in nine of ten, but about one magnetic run in fifty ended in another state."}, "notes": ["A learned potential took the relaxation's first steps, and DFT finished it. No distortion of lower symmetry was looked for, except any that an order of spins or orbitals brings, so the crystal may be unstable against one.", "The values with spin–orbit coupling rest on a further run, with no atom moved and the spins started along c. All the others leave it out.", "The hull is built from a list of measured and predicted phases of these elements, in the same method. Most of those were relaxed by a learned potential and then loosely by DFT, which in a few left the potential's cell as it was.", "In our tests the cohesive energies of 22 transition metals missed by 0.4 eV per atom on average, and a compound carries its elements' errors in proportion.", "The states at the Fermi level are averaged over about 0.1 eV.", "The formation energy is relative to ω-Ti (lower in r²SCAN than its usual form), ferromagnetic fcc Co (lower in r²SCAN than its usual form) and fcc Pt.", "Our list of phases has no other structure of this formula, so none was compared.", "r²SCAN puts the magnetic metals Cr, Fe and Co too low in energy beside many of their compounds, so one that has been made can seem unstable, most of all where that element is among its competing phases. In our tests, the formation energies of CoSb, Co₂P, Zr₂Co, HfCo₂, FeGe, FeSi and Cr₃Si lay about 0.1 to 0.2 eV per atom above measured ones, but those of Pt's alloys with Cr or Fe (CrPt₃, FePt, FePt₃ and Fe₃Pt) lay about as far below.", "r²SCAN can give a metal moments that are too large, or that the real one lacks, and can choose the wrong order."], "structure": {"cell": {"a": 6.666}, "sites": [["Ti", "4a", 0, 0, 0], ["Co", "16e", 0.6254, 0.6254, 0.6254], ["Pt", "4c", 0.25, 0.25, 0.25]], "relaxed_in": "r²SCAN", "before_relaxation": {"source": "a calculated one from the Alexandria database", "space_group": "F-43m", "cell": {"a": 6.686}, "sites": [["Ti", "4a", 0, 0, 0], ["Co", "16e", 0.6245, 0.6245, 0.6245], ["Pt", "4c", 0.25, 0.25, 0.25]]}}, "values": {"formation_energy_eV_per_atom": -0.283, "energy_above_hull_meV_per_atom": 53, "cohesive_energy_eV_per_atom": 5.16, "band_gap_eV": 0.0, "states_at_fermi_level_per_eV_per_atom": 1.11, "unenhanced_sommerfeld_coefficient_mJ_per_K2_per_mol_of_atoms": 2.61, "density_g_per_cm3": 10.73, "volume_Å3_per_atom": 12.34, "magnetic_order": "ferrimagnetic", "kind_of_order_is_decided_in_this_method": true, "net_moment_μB_per_formula_unit": 6.42, "formation_energy_with_spin_orbit_eV_per_atom": -0.28, "band_gap_with_spin_orbit_eV": 0.0, "states_at_fermi_level_with_spin_orbit_per_eV_per_atom": 1.09, "dimensions_of_bonding": 3, "is_polar": false, "nearest_neighbours_Å": {"Co–Co": 2.35, "Co–Pt": 2.76, "Ti–Co": 2.76}, "neighbours": {"Ti": "12 Co at 2.76 Å and 4 Pt at 2.89 Å", "Co": "6 Co (3 at 2.35 and 3 at 2.36 Å), 3 Ti at 2.76 Å and 3 Pt at 2.76 Å [icosahedron]", "Pt": "12 Co at 2.76 Å and 4 Ti at 2.89 Å"}, "lowest_mixture_of_other_formulas": [{"formula": "Co", "share_of_atoms": 0.667}, {"formula": "TiPt", "space_group": "P2_1/m", "share_of_atoms": 0.333, "formation_energy_eV_per_atom": -1.005, "structure_is_by_analogy": true}], "energy_above_that_mixture_meV_per_atom": 53}, "run_times": {"relaxation_and_ground_state": ["The learned potential PET-OMat, first guess at the structure, which DFT may not use (6 atoms): 8 s on 4 vCPUs (AMD EPYC).", "r²SCAN single point (6 atoms, 5×5×5 k-mesh, spin-polarised): 10 s on 4 vCPUs (AMD EPYC).", "r²SCAN relaxation (6 atoms, 8×8×8 k-mesh, spin-polarised, 4 steps): 15 s on 4 vCPUs (AMD EPYC).", "r²SCAN relaxation, 2 runs (spin-polarised): 16 s (6 atoms, 8×8×8 k-mesh, 6 steps) and 18 s (12 atoms, 256 k-points, 7 steps) on 16 vCPUs (AMD EPYC).", "r²SCAN single point, 10 runs: from 9 s (6 atoms, 9×9×9 k-mesh, light settings) to 52 s (12 atoms, 432 k-points, spin-polarised, light settings) on 4 vCPUs (AMD EPYC), summing to 3.8 min.", "r²SCAN single point, 5 runs (12 atoms, spin-polarised): from 10 s to 22 s (both of those: 432 k-points, light settings) on 16 vCPUs (AMD EPYC), summing to 74 s.", "r²SCAN single point with band energies (6 atoms, 11×11×11 k-mesh, bands at 108 k-points, spin-polarised): 37 s on 4 vCPUs (AMD EPYC).", "r²SCAN single point with density of states (6 atoms, 6×6×6 k-mesh, 12×12×12 k-mesh for the density of states, spin-polarised): 14 s on 4 vCPUs (AMD EPYC).", "r²SCAN+SOC single point with density of states (6 atoms, 6×6×6 k-mesh, 12×12×12 k-mesh for the density of states): 22 s on 16 vCPUs (AMD EPYC).", "Together these used 56 vCPU-minutes."]}}